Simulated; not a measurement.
{"formula": "La4InSnO", "space_group": "Cmcm", "property": "electric field gradients and quadrupole couplings", "method": {"name": "r²SCAN", "program": "dft", "known_error": "In our tests on 74 crystals, none a known magnet or with a U, 83 quadrupole couplings lay typically 10% from the measured ones, but small ones can be far off, and in four salts with nearly degenerate d orbitals Fe's Mössbauer splittings were mostly 1.6 to 3 times too large."}, "notes": ["The gradients are for atoms at rest. Vzz is the tensor's principal value of largest size. A coupling is the size of eQVzz/h, for the isotope's tabulated quadrupole moment Q (Stone, IAEA, INDC(NDS)-0833, 2021). A site's number counts its element's sites in the structure's order.", "Spin–orbit coupling is left out, which can move the gradients at and beside In and Sn. In our tests it moved some heavy elements' by next to nothing, and Bi's in Bi₂Se₃ by over half.", "The gradients are those of the magnetic state, whose order, uneven filling of the orbitals or slight distortion can give a site a gradient or an asymmetry that the structure's symmetry forbids. Where it makes a site's atoms differ, the largest is given. An NQR line leaves out the hyperfine field of that order, which would split it."], "caution": "Some of these results are doubtful; see the notes after them.", "values": {"sites": {"La1": {"Vzz_1e21_V_per_m2": 10.8, "asymmetry": 0.07, "isotope": "139La", "quadrupole_coupling_size_MHz": 53.8, "highest_NQR_line_MHz": 11.5}, "La2": {"Vzz_1e21_V_per_m2": -2.27, "asymmetry": 0.16, "isotope": "139La", "quadrupole_coupling_size_MHz": 11.3, "highest_NQR_line_MHz": 2.42}, "La3": {"Vzz_1e21_V_per_m2": -14.9, "asymmetry": 0.69, "isotope": "139La", "quadrupole_coupling_size_MHz": 74.3, "highest_NQR_line_MHz": 15.1}, "In": {"Vzz_1e21_V_per_m2": -3.49, "asymmetry": 0.63, "Vzz_axis": "along b (towards a neighbouring La)", "isotope": "115In", "quadrupole_coupling_size_MHz": 65.2, "highest_NQR_line_MHz": 10.5}, "Sn": {"Vzz_1e21_V_per_m2": -4.73, "asymmetry": 0.98}, "O": {"Vzz_1e21_V_per_m2": 3.36, "asymmetry": 0.02, "isotope": "17O", "quadrupole_coupling_size_MHz": 2.08, "highest_NQR_line_MHz": 0.623}}}, "structure": {"cell": {"a": 6.893, "b": 17.795, "c": 6.882}, "sites": [["La", "4c", 0, 0.0652, 0.25], ["La", "4c", 0, 0.4213, 0.25], ["La", "8d", 0.25, 0.25, 0], ["In", "4c", 0, 0.8851, 0.25], ["Sn", "4c", 0, 0.6114, 0.25], ["O", "4c", 0, 0.2728, 0.25]], "relaxed_in": "r²SCAN", "starting_structure": "a calculated one from the Alexandria database"}, "ground_state": {"method": "r²SCAN", "program": "dft", "energy_above_hull_meV_per_atom": 71, "magnetic_order": "ferromagnetic"}, "notes_on_the_results": {"notes": ["By Löwdin's projections, In's p orbital along the axis of Vzz holds 0.85 electrons, and the two across it 0.87 each on average. These counts move charge from anions to cations, so they compare only between sites with like neighbours, and to about 0.03 electron. In our tests an imbalance of under 0.2 electron followed the gradient poorly.", "At La1, La2, La3, Sn and O, a coarser mesh of k-points may change the gradient by up to a quarter, or by 0.04 × 10²¹ V/m² where it is small.", "Where the asymmetry is near 1, Vzz's sign and axis say little.", "The remaining notes are on the crystal's structure and ground state.", "DFT often gives a metal weak moments that the real one lacks, so this one's may not be real."]}, "run_times": {"this_property": ["r²SCAN single point with electric field gradients, 2 runs (14 atoms, spin-polarised): 51 s (200 k-points) and 57 s (480 k-points) on 16 vCPUs.", "r²SCAN single point (14 atoms, 200 k-points, spin-polarised): 40 s on 16 vCPUs (AMD EPYC).", "Together these used 39 vCPU-minutes."]}}